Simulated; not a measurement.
{"formula": "Mg6SnO8", "space_group": "Fm-3m", "property": "point defect", "of": {"defect": "F on O's site", "site": ["O", "24e", 0.2391, 0, 0]}, "method": {"name": "r²SCAN supercell at one k-point, searched from several starting structures in PBEsol, corrected for its size, and set against HSE06's band edges", "program": "VASP 6.6.1, with our DFT code for the band edges and the permittivity, and pydefect 0.10.1 for the correction"}, "notes": ["The remaining notes are on the crystal's structure and ground state.", "The gap in r²SCAN is typically 20 to 30% too narrow, by our tests."], "caution": "Some of these results are doubtful; see the notes after them.", "values": {"host_band_gap_eV": 5.57, "stable_charges": [1, 0], "further_charges_may_be_stable": true, "transition_levels": [{"charges": "+1/0", "above_valence_band_eV": null, "below_conduction_band_eV": null}], "formation_energy_with_fermi_level_at_valence_band_top_eV": {"+1": -2.23, "0": null, "-1": 7.79}, "formation_energy_with_fermi_level_in_mid_gap_eV": 0.56, "growth_for_these_energies": {"favours_the_defect": "most", "chemical_potentials_from_elements_at_0_K_eV": {"F": -4.2, "O": -2.84}, "in_equilibrium_with": ["the phases into which the crystal would decompose, in its place", "elemental Sn", "solid Mg₂SnO₄ from Alexandria", "solid MgF₂ from the Materials Project"]}, "unpaired_electrons": {"+1": 0, "0": 1}}, "structure": {"cell": {"a": 8.537}, "sites": [["Mg", "24d", 0, 0.25, 0.25], ["Sn", "4a", 0, 0, 0], ["O", "8c", 0.25, 0.25, 0.25], ["O", "24e", 0.2391, 0, 0]], "relaxed_in": "r²SCAN", "starting_structure": "a guess, made by putting other elements into a known structure and scaling its cell"}, "ground_state": {"method": "r²SCAN", "program": "our DFT code", "energy_above_hull_meV_per_atom": 64, "magnetic_order": "none"}, "notes_on_the_results": {"notes": ["The perfect crystal gains by a distortion that a defect or a carrier set off in another calculation, so it is probably unstable at 0 K, and these numbers are for the undistorted form.", "Charges from +1 to −1 were calculated, in a supercell of 90 atoms whose images lie 10.5 Å apart. There, at one mean-value k-point, away from Γ, VASP relaxed ten defect structures with PBEsol, and then, with r²SCAN, the best at each charge that the defect held. A relaxation stops, often at its first step in the second functional, once it is predicted to gain under 4 meV more in the first or 8 meV in the second, and that gain is counted. One that runs out of steps may have up to 50 meV left. The size correction (after Kumagai and Oba) uses a static permittivity of 9.7. Of two sites it is on the one that is lowest at a charge of +1, by 0.14 eV in PBEsol. Its other charges were started only there, and on another site its levels may differ.", "Aligned by the mean electrostatic potential, HSE06's valence-band top lies 0.78 eV below r²SCAN's, and its conduction-band bottom 0.13 eV above r²SCAN's, whose gap is 4.66 eV with the supercell's settings. These values leave out spin–orbit coupling, which hardly changes the ground state's gap. Unless it is said below, a deep level stays put while those edges move, so its depth changes by that edge's shift.", "It isn't known whether the defect can turn negative.", "At a charge of +1, it has 1 Sn at 2.20 Å and 4 Mg at 2.25 Å, where O had 1 Sn at 2.04 Å and 4 Mg at 2.14 Å. At a charge of 0 the defect has the localised electron. 37% of its orbital is on one Sn, with 45% in all on four O and 10% on one F nearby. The Sn's 5 bonds to O, of 2.01 Å, lengthen by between 0.05 and 0.10 Å, and its bond to F, of 2.20 Å, lengthens by 0.33 Å.", "At a charge of −1 it or the atoms near it can rearrange, but the best such structure that was found misses being stable by 0.19 eV where it comes nearest: it has 4 Mg at 2.25 to 2.36 Å and 4 O at 2.61 to 2.68 Å, where O had 1 Sn at 2.04 Å and 4 Mg at 2.14 Å (of which 1 Sn is now 2.74 Å away), and lies 0.9 Å off the site.", "These energies put the crystal 64 meV per atom above its competing phases of other formulas, so it is taken as level with them, which narrows the chemical potentials' range or fixes them.", "The following capture's numbers are only for information, and aren't settled, since the energy of one of its two charges isn't. At a charge of 0 the defect can capture a hole from the valence-band top, which frees 4.26 eV. The atoms then move, by 2.5 amu^½ Å in mass-weighted distance, and give 1.88 eV to phonons, so the emission peaks at 2.38 eV. Of that relaxation, 0.44 eV is the correction for the cell's size, mostly for the ions' polarisation beyond it. The motion and its forces are only those within the cell. By the forces that set off that motion, the phonons' mean energy is 56 meV, and so the Huang–Rhys factor is 33. That makes the band 0.77 eV wide at half its height in the cold, and 0.86 eV at 300 K. The two states' parabolas cross 0.76 eV up, which is the classical barrier to capture without light. Any error in HSE06's gap passes into these energies.", "At a charge of 0 the electron is loosely trapped. In our tests such ones came out up to 1.1 eV deeper than in HSE06, so that charge's energy and levels aren't settled.", "These numbers aren't settled, and are only for information. With the Fermi level at the valence-band top, the formation energy came out at 2.03 eV at a charge of 0. A localised carrier's energy is from an orbital of the distorted cell without it, and moves with its band edge from r²SCAN to HSE06. Counted from the valence-band top, the runs put the level (+1/0) at 4.26 eV.", "F₂ and O₂ are taken as no richer than at 1000 K and 1 bar, and all else is at 0 K. With the Fermi level less than 2.23 eV above the valence-band top its energy is below zero, so it would form until it had pushed the Fermi level back. No growth is in equilibrium with so unstable a crystal. Its own atoms' chemical potentials are on average 0.06 eV higher than those that are used, and one element's may be many times that, which would shift the formation energies, but not the levels.", "Only the nearest neighbours are listed, so longer bonds may be left out. HSE06 often makes so wide a gap too narrow, by a few tenths of an eV or, in the widest, by over 2 eV, so levels may lie further from one edge or both than is given, and one just inside the true gap may be missed. The edges' error also passes into the formation energies of charged states, and of those with a shallow or localised carrier."], "on_the_method": {"known_error": "Twenty donors' levels were 0.15 eV from measured ones on average, but the seven deeper than 0.1 eV were 0.4 off and the worst 1.4; formation energies were 0.5 eV off for Schottky and Frenkel pairs, nearly all in halides, and a like calculation of neutral oxygen vacancies was 0.8 eV off."}}, "run_times": {"this_property": ["Our DFT code, HSE06 single point with band energies (15 atoms, 3×3×3 k-mesh, bands at 1 k-point): 12 s on 16 vCPUs (AMD EPYC).", "Our DFT code, r²SCAN single point with band energies (15 atoms, 5×5×5 k-mesh, bands at 4 k-points): 4 s on 4 vCPUs (AMD EPYC).", "Our DFT code, r²SCAN DFPT Γ-point phonons, permittivity and Born charges with their ground state (15 atoms, 4×4×4 k-mesh, further k-points of its own for the field's response): 16 s on 16 vCPUs (AMD EPYC).", "pydefect, finite-size charge corrections, 13 runs: 2 to 3 s each on 4 vCPUs (AMD EPYC), summing to 27 s.", "Its runs, timed or not, include those on the perfect crystal, and any on an element, but not those behind its hull of competing phases."]}}